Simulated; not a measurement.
{"material": "amorphous BeSrO₂ on 4H-SiC", "family": "amorphous insulators on GaN and silicon carbide", "design": {"channel": "4H-SiC", "host": "Sr", "guest": "Be", "share": 0.5, "nitrogen": 0}, "what": "one periodic stack of amorphous BeSrO₂ and 4H-SiC(0001), with two interfaces", "formula": "Be28Sr28C120H24O68Si120", "method": "Quenched from the melt with the learned potential PET-MAD, and partly relaxed in r²SCAN with the channel's inner planes held. The barriers use this stack's line-up, HSE06 edges for the channel, and dielectric-dependent PBE0 edges for the vibrating glass. The channel is two mirrored halves, whose backs are capped with hydrogen and face each other across a gap.", "check_against_measurements": {"summary": "Barriers for holes were compared with 18 photoemission values from three groups, mostly of simple oxides on GaN. A change of insulator within one group's values was 0.63 eV off, against 1.03 eV for predicting no change, but among the metal oxides alone it was hardly better than predicting no change. Barriers for electrons failed the same check (1.6 eV off, no better than no change), and oxynitrides, the interface's own dipole and the other properties are unchecked.", "properties": {"barrier for holes": {"bar": "missed, with an error in a change of 0.63 eV, where 0.5 was allowed and predicting no change gives 1.03", "least_change_taken_as_resolved": "0.65 eV"}}, "failed": {"barrier for electrons": "an error in a change of 1.63 eV, against a bar of 0.50 and 1.60 for predicting no change"}}, "known_limit": "Against 12 measured cases on GaN and SiC, ten of this method's conduction edges were within about 0.8 eV, as often high as low. MgO's was about 3 eV too low, and that of an oxide of Al and Ti 1.5 eV too high. So a change in the barrier for electrons between insulators was no better than predicting none.", "caveats": ["By our own rule, a cell is partly crystallised if its cations' strongest Bragg peak is over half a perfect crystal's. Glassy ones have 0.15 to 0.4 of it, and some lie between.", "The hybrid's gaps of these glasses can miss those of real films by about 2 eV either way. Silica's is 9.9 eV against a measured 8.9 (Afanas'ev and Stesmans, 2000), and MgO's barriers on GaN are 2.3 eV for holes and 0.1 for electrons, against a measured 1.2 and 2.8 (Supardan and colleagues, 2019)."], "quench_ps": 13.8, "partly_crystallised": false, "strongest_bragg_peak_of_the_cations": 0.119, "barriers_ev": {"electrons": -0.533, "holes": 3.039}, "r2scan_gap_at_one_k_point_ev": 0.854, "largest_force_left_ev_angstrom": 0.24, "structure_from_learned_potential": {"lattice_angstrom": [[9.228, 5.328, 0.0], [-9.228, 5.328, 0.0], [0.0, 0.0, 48.455]], "sites_fractional": [["Si", 0.0002, 0.5083, 0.5642], ["Si", 0.175, 0.8378, 0.5647], ["Si", 0.0051, 0.0022, 0.5684], ["Si", 0.1684, 0.3359, 0.5659], ["Si", 0.3302, 0.664, 0.5648], ["Si", 0.3389, 0.1675, 0.565], ["Si", 0.4952, 0.4998, 0.5655], ["Si", 0.6647, 0.8338, 0.5687], ["Si", 0.5026, 0.0049, 0.5661], ["Si", 0.6726, 0.3447, 0.5659], ["Si", 0.8353, 0.67, 0.5664], ["Si", 0.8362, 0.175, 0.5695], ["C", 0.1687, 0.6697, 0.5516], ["C", 0.3383, 0.0032, 0.5511], ["C", 0.1689, 0.1683, 0.5537], ["C", 0.3321, 0.5001, 0.5513], ["C", 0.5003, 0.8352, 0.5538], ["C", 0.5025, 0.3371, 0.5527], ["C", 0.6665, 0.6688, 0.5541], ["C", 0.835, 0.0036, 0.5557], ["C", 0.6703, 0.1727, 0.5543], ["C", 0.8345, 0.5062, 0.5512], ["C", 0.0033, 0.8362, 0.5537], ["C", 0.0008, 0.337, 0.5538], ["Si", 0.167, 0.6672, 0.5132], ["Si", 0.3343, 0.0005, 0.5131], ["Si", 0.1666, 0.1666, 0.5142], ["Si", 0.3329, 0.4997, 0.5132], ["Si", 0.5004, 0.8338, 0.5143], ["Si", 0.5005, 0.334, 0.5137], ["Si", 0.6667, 0.6673, 0.5144], ["Si", 0.8335, 0.0008, 0.5152], ["Si", 0.6677, 0.1677, 0.5145], ["Si", 0.8332, 0.5011, 0.5132], ["Si", 0.0002, 0.8339, 0.5142], ["Si", 0.9996, 0.3333, 0.5143], ["C", 0.1667, 0.5, 0.5007], ["C", 0.3333, 0.8333, 0.5007], ["C", 0.1667, 1.0, 0.5007], ["C", 0.3333, 0.3333, 0.5007], ["C", 0.5, 0.6667, 0.5007], ["C", 0.5, 0.1667, 0.5007], ["C", 0.6667, 0.5, 0.5007], ["C", 0.8333, 0.8333, 0.5007], ["C", 0.6667, 1.0, 0.5007], ["C", 0.8333, 0.3333, 0.5007], ["C", 0.0, 0.6667, 0.5007], ["C", 0.0, 0.1667, 0.5007], ["Si", 0.1667, 0.5, 0.4616], ["Si", 0.3333, 0.8333, 0.4616], ["Si", 0.1667, 1.0, 0.4616], ["Si", 0.3333, 0.3333, 0.4616], ["Si", 0.5, 0.6667, 0.4616], ["Si", 0.5, 0.1667, 0.4616], ["Si", 0.6667, 0.5, 0.4616], ["Si", 0.8333, 0.8333, 0.4616], ["Si", 0.6667, 1.0, 0.4616], ["Si", 0.8333, 0.3333, 0.4616], ["Si", 0.0, 0.6667, 0.4616], ["Si", 0.0, 0.1667, 0.4616], ["C", 0.1667, 0.6667, 0.4486], ["C", 0.3333, 0.0, 0.4486], ["C", 0.1667, 0.1667, 0.4486], ["C", 0.3333, 0.5, 0.4486], ["C", 0.5, 0.8333, 0.4486], ["C", 0.5, 0.3333, 0.4486], ["C", 0.6667, 0.6667, 0.4486], ["C", 0.8333, 0.0, 0.4486], ["C", 0.6667, 0.1667, 0.4486], ["C", 0.8333, 0.5, 0.4486], ["C", 0.0, 0.8333, 0.4486], ["C", 0.0, 0.3333, 0.4486], ["Si", 0.1667, 0.6667, 0.4097], ["Si", 0.3333, 0.0, 0.4097], ["Si", 0.1667, 0.1667, 0.4097], ["Si", 0.3333, 0.5, 0.4097], ["Si", 0.5, 0.8333, 0.4097], ["Si", 0.5, 0.3333, 0.4097], ["Si", 0.6667, 0.6667, 0.4097], ["Si", 0.8333, 0.0, 0.4097], ["Si", 0.6667, 0.1667, 0.4097], ["Si", 0.8333, 0.5, 0.4097], ["Si", 0.0, 0.8333, 0.4097], ["Si", 0.0, 0.3333, 0.4097], ["C", 1.0, 0.5, 0.3968], ["C", 0.1667, 0.8333, 0.3968], ["C", 0.0, 0.0, 0.3968], ["C", 0.1667, 0.3333, 0.3968], ["C", 0.3333, 0.6667, 0.3968], ["C", 0.3333, 0.1667, 0.3968], ["C", 0.5, 0.5, 0.3968], ["C", 0.6667, 0.8333, 0.3968], ["C", 0.5, 1.0, 0.3968], ["C", 0.6667, 0.3333, 0.3968], ["C", 0.8333, 0.6667, 0.3968], ["C", 0.8333, 0.1667, 0.3968], ["Si", 1.0, 0.5, 0.3577], ["Si", 0.1667, 0.8333, 0.3577], ["Si", 0.0, 0.0, 0.3577], ["Si", 0.1667, 0.3333, 0.3577], ["Si", 0.3333, 0.6667, 0.3577], ["Si", 0.3333, 0.1667, 0.3577], ["Si", 0.5, 0.5, 0.3577], ["Si", 0.6667, 0.8333, 0.3577], ["Si", 0.5, 1.0, 0.3577], ["Si", 0.6667, 0.3333, 0.3577], ["Si", 0.8333, 0.6667, 0.3577], ["Si", 0.8333, 0.1667, 0.3577], ["C", 0.1667, 0.6667, 0.3447], ["C", 0.3333, 0.0, 0.3447], ["C", 0.1667, 0.1667, 0.3447], ["C", 0.3333, 0.5, 0.3447], ["C", 0.5, 0.8333, 0.3447], ["C", 0.5, 0.3333, 0.3447], ["C", 0.6667, 0.6667, 0.3447], ["C", 0.8333, 0.0, 0.3447], ["C", 0.6667, 0.1667, 0.3447], ["C", 0.8333, 0.5, 0.3447], ["C", 0.0, 0.8333, 0.3447], ["C", 0.0, 0.3333, 0.3447], ["H", 0.1667, 0.6667, 0.3226], ["H", 0.3333, 0.0, 0.3226], ["H", 0.1667, 0.1667, 0.3226], ["H", 0.3333, 0.5, 0.3226], ["H", 0.5, 0.8333, 0.3226], ["H", 0.5, 0.3333, 0.3226], ["H", 0.6667, 0.6667, 0.3226], ["H", 0.8333, 0.0, 0.3226], ["H", 0.6667, 0.1667, 0.3226], ["H", 0.8333, 0.5, 0.3226], ["H", 0.0, 0.8333, 0.3226], ["H", 0.0, 0.3333, 0.3226], ["Si", 0.0036, 0.5002, 0.9987], ["Si", 0.1663, 0.8348, 0.0068], ["Si", 0.0026, 0.0048, 0.9978], ["Si", 0.1699, 0.3394, 0.0009], ["Si", 0.3371, 0.6705, 0.0015], ["Si", 0.3343, 0.1781, 0.9991], ["Si", 0.5021, 0.5048, 0.002], ["Si", 0.6651, 0.8346, 0.0018], ["Si", 0.506, 0.0062, 0.9975], ["Si", 0.6664, 0.3324, 0.9988], ["Si", 0.8242, 0.6645, 0.998], ["Si", 0.834, 0.1669, 0.9986], ["C", 0.1671, 0.6683, 0.0136], ["C", 0.3349, 0.0054, 0.0106], ["C", 0.1662, 0.1695, 0.013], ["C", 0.3352, 0.504, 0.0147], ["C", 0.4998, 0.8397, 0.0132], ["C", 0.5025, 0.3363, 0.0134], ["C", 0.667, 0.6691, 0.0147], ["C", 0.8357, 0.0016, 0.0126], ["C", 0.6679, 0.168, 0.0128], ["C", 0.8352, 0.5021, 0.0109], ["C", 0.9973, 0.8332, 0.0114], ["C", 0.0005, 0.3345, 0.0129], ["Si", 0.1662, 0.666, 0.0528], ["Si", 0.3348, 0.0019, 0.0518], ["Si", 0.1662, 0.1675, 0.0517], ["Si", 0.3339, 0.5005, 0.0526], ["Si", 0.5005, 0.835, 0.052], ["Si", 0.5005, 0.3339, 0.0519], ["Si", 0.6667, 0.6666, 0.0525], ["Si", 0.8343, 0.0011, 0.0515], ["Si", 0.6672, 0.1667, 0.0514], ["Si", 0.8332, 0.4998, 0.0509], ["Si", 0.9983, 0.833, 0.0519], ["Si", 0.9994, 0.3329, 0.0516], ["C", 0.1667, 0.5, 0.0648], ["C", 0.3333, 0.8333, 0.0648], ["C", 0.1667, 1.0, 0.0648], ["C", 0.3333, 0.3333, 0.0648], ["C", 0.5, 0.6667, 0.0648], ["C", 0.5, 0.1667, 0.0648], ["C", 0.6667, 0.5, 0.0648], ["C", 0.8333, 0.8333, 0.0648], ["C", 0.6667, 1.0, 0.0648], ["C", 0.8333, 0.3333, 0.0648], ["C", 0.0, 0.6667, 0.0648], ["C", 0.0, 0.1667, 0.0648], ["Si", 0.1667, 0.5, 0.1039], ["Si", 0.3333, 0.8333, 0.1039], ["Si", 0.1667, 1.0, 0.1039], ["Si", 0.3333, 0.3333, 0.1039], ["Si", 0.5, 0.6667, 0.1039], ["Si", 0.5, 0.1667, 0.1039], ["Si", 0.6667, 0.5, 0.1039], ["Si", 0.8333, 0.8333, 0.1039], ["Si", 0.6667, 1.0, 0.1039], ["Si", 0.8333, 0.3333, 0.1039], ["Si", 0.0, 0.6667, 0.1039], ["Si", 0.0, 0.1667, 0.1039], ["C", 0.1667, 0.6667, 0.1169], ["C", 0.3333, 0.0, 0.1169], ["C", 0.1667, 0.1667, 0.1169], ["C", 0.3333, 0.5, 0.1169], ["C", 0.5, 0.8333, 0.1169], ["C", 0.5, 0.3333, 0.1169], ["C", 0.6667, 0.6667, 0.1169], ["C", 0.8333, 0.0, 0.1169], ["C", 0.6667, 0.1667, 0.1169], ["C", 0.8333, 0.5, 0.1169], ["C", 0.0, 0.8333, 0.1169], ["C", 0.0, 0.3333, 0.1169], ["Si", 0.1667, 0.6667, 0.1559], ["Si", 0.3333, 0.0, 0.1559], ["Si", 0.1667, 0.1667, 0.1559], ["Si", 0.3333, 0.5, 0.1559], ["Si", 0.5, 0.8333, 0.1559], ["Si", 0.5, 0.3333, 0.1559], ["Si", 0.6667, 0.6667, 0.1559], ["Si", 0.8333, 0.0, 0.1559], ["Si", 0.6667, 0.1667, 0.1559], ["Si", 0.8333, 0.5, 0.1559], ["Si", 0.0, 0.8333, 0.1559], ["Si", 0.0, 0.3333, 0.1559], ["C", 1.0, 0.5, 0.1688], ["C", 0.1667, 0.8333, 0.1688], ["C", 0.0, 0.0, 0.1688], ["C", 0.1667, 0.3333, 0.1688], ["C", 0.3333, 0.6667, 0.1688], ["C", 0.3333, 0.1667, 0.1688], ["C", 0.5, 0.5, 0.1688], ["C", 0.6667, 0.8333, 0.1688], ["C", 0.5, 1.0, 0.1688], ["C", 0.6667, 0.3333, 0.1688], ["C", 0.8333, 0.6667, 0.1688], ["C", 0.8333, 0.1667, 0.1688], ["Si", 1.0, 0.5, 0.2078], ["Si", 0.1667, 0.8333, 0.2078], ["Si", 0.0, 0.0, 0.2078], ["Si", 0.1667, 0.3333, 0.2078], ["Si", 0.3333, 0.6667, 0.2078], ["Si", 0.3333, 0.1667, 0.2078], ["Si", 0.5, 0.5, 0.2078], ["Si", 0.6667, 0.8333, 0.2078], ["Si", 0.5, 1.0, 0.2078], ["Si", 0.6667, 0.3333, 0.2078], ["Si", 0.8333, 0.6667, 0.2078], ["Si", 0.8333, 0.1667, 0.2078], ["C", 0.1667, 0.6667, 0.2209], ["C", 0.3333, 0.0, 0.2209], ["C", 0.1667, 0.1667, 0.2209], ["C", 0.3333, 0.5, 0.2209], ["C", 0.5, 0.8333, 0.2209], ["C", 0.5, 0.3333, 0.2209], ["C", 0.6667, 0.6667, 0.2209], ["C", 0.8333, 0.0, 0.2209], ["C", 0.6667, 0.1667, 0.2209], ["C", 0.8333, 0.5, 0.2209], ["C", 0.0, 0.8333, 0.2209], ["C", 0.0, 0.3333, 0.2209], ["H", 0.1667, 0.6667, 0.2429], ["H", 0.3333, 0.0, 0.2429], ["H", 0.1667, 0.1667, 0.2429], ["H", 0.3333, 0.5, 0.2429], ["H", 0.5, 0.8333, 0.2429], ["H", 0.5, 0.3333, 0.2429], ["H", 0.6667, 0.6667, 0.2429], ["H", 0.8333, 0.0, 0.2429], ["H", 0.6667, 0.1667, 0.2429], ["H", 0.8333, 0.5, 0.2429], ["H", 0.0, 0.8333, 0.2429], ["H", 0.0, 0.3333, 0.2429], ["O", 0.0597, 0.2756, 0.7526], ["O", 0.8379, 0.6621, 0.6007], ["Be", 0.749, 0.4534, 0.7957], ["O", 0.0767, 0.0666, 0.7222], ["O", 0.9896, 0.5284, 0.5972], ["Sr", 0.0336, 0.517, 0.7646], ["Be", 0.2231, 0.3871, 0.7529], ["Sr", 0.8185, 0.965, 0.9335], ["O", 0.513, 0.3528, 0.6573], ["O", 0.3239, 0.9994, 0.6421], ["Be", 0.6505, 0.6813, 0.9551], ["O", 0.4227, 0.5786, 0.6947], ["O", 0.3104, 0.3085, 0.7507], ["O", 0.4154, 0.7577, 0.875], ["Be", 0.2956, 0.5306, 0.6728], ["Sr", 0.6155, 0.4597, 0.9235], ["Be", 0.7188, 0.0145, 0.8383], ["Be", 0.617, 0.8834, 0.7465], ["O", 0.8309, 0.1611, 0.9654], ["O", 0.3517, 0.1512, 0.5982], ["O", 0.3161, 0.6371, 0.5982], ["O", 0.4992, 0.5087, 0.9681], ["O", 0.8848, 0.601, 0.7955], ["O", 0.3518, 0.3622, 0.9245], ["O", 0.4088, 0.1306, 0.7876], ["Sr", 0.9467, 0.5999, 0.6919], ["Be", 0.1245, 0.1585, 0.7497], ["O", 0.3226, 0.6621, 0.9685], ["Sr", 0.5464, 0.5823, 0.7592], ["O", 0.0164, 0.847, 0.684], ["Sr", 0.0655, 0.2717, 0.8621], ["O", 0.7341, 0.5538, 0.7263], ["Sr", 0.032, 0.2643, 0.7006], ["O", 0.2161, 0.5231, 0.9228], ["Be", 0.1943, 0.5192, 0.955], ["O", 0.0163, 0.0005, 0.6023], ["Sr", 0.9394, 0.7898, 0.7594], ["O", 0.4023, 0.58, 0.806], ["Sr", 0.1743, 0.1181, 0.9251], ["Sr", 0.043, 0.8241, 0.6325], ["O", 0.3188, 0.5083, 0.643], ["Be", 0.3128, 0.5983, 0.8688], ["O", 0.6359, 0.6993, 0.9239], ["Sr", 0.2822, 0.2385, 0.8057], ["Be", 0.6113, 0.1746, 0.948], ["Be", 0.5232, 0.2789, 0.7777], ["O", 0.4632, 0.9679, 0.6836], ["Sr", 0.3119, 0.7221, 0.7181], ["O", 0.8691, 0.5212, 0.6446], ["O", 0.2066, 0.8529, 0.5978], ["Sr", 0.61, 0.2309, 0.8691], ["Sr", 0.4443, 0.9436, 0.8009], ["O", 0.3357, 0.2096, 0.9664], ["O", 0.6955, 0.3795, 0.5991], ["Sr", 0.9271, 0.33, 0.9285], ["Sr", 0.5928, 0.6046, 0.8382], ["O", 0.5485, 0.4162, 0.872], ["Sr", 0.8431, 0.0067, 0.6309], ["O", 0.0507, 0.106, 0.668], ["O", 0.8415, 0.3768, 0.8444], ["Be", 0.5404, 0.8625, 0.8577], ["O", 0.1228, 0.7465, 0.7403], ["O", 0.2776, 0.5462, 0.7556], ["O", 0.3373, 0.4761, 0.8792], ["Sr", 0.8371, 0.8999, 0.7017], ["Be", 0.5483, 0.7316, 0.6887], ["Sr", 0.0252, 0.6158, 0.835], ["Be", 0.3525, 0.6628, 0.7792], ["Be", 0.7069, 0.2389, 0.7608], ["O", 0.8416, 0.1909, 0.6037], ["O", 0.1499, 0.5154, 0.6839], ["O", 0.7891, 0.663, 0.9655], ["O", 0.5716, 0.0132, 0.8449], ["O", 0.0107, 0.0032, 0.9647], ["O", 0.0375, 0.5033, 0.966], ["Sr", 0.6124, 0.2254, 0.6361], ["Be", 0.1183, 0.0259, 0.6893], ["O", 0.9956, 0.1679, 0.9062], ["O", 0.6533, 0.8267, 0.6025], ["O", 0.6524, 0.2109, 0.9172], ["O", 0.6892, 0.0905, 0.7499], ["O", 0.6778, 0.8593, 0.8463], ["Sr", 0.2692, 0.2288, 0.6356], ["Be", 0.2785, 0.5928, 0.8194], ["O", 0.5812, 0.8488, 0.7131], ["O", 0.7727, 0.3096, 0.7906], ["O", 0.7603, 0.1179, 0.6956], ["O", 0.8482, 0.1469, 0.8253], ["Be", 0.3276, 0.5016, 0.6097], ["O", 0.2931, 0.0885, 0.692], ["Be", 0.3482, 0.3669, 0.9566], ["O", 0.1816, 0.3493, 0.6], ["Be", 0.848, 0.5184, 0.6114], ["O", 0.8291, 0.351, 0.7307], ["O", 0.0913, 0.0545, 0.7762], ["O", 0.6484, 0.8166, 0.9688], ["Be", 0.6019, 0.9827, 0.6947], ["O", 0.465, 0.4902, 0.599], ["O", 0.2368, 0.6832, 0.8003], ["Be", 0.7552, 0.1834, 0.723], ["Sr", 0.2838, 0.0293, 0.7407], ["Sr", 0.4498, 0.7736, 0.9276], ["O", 0.1925, 0.5382, 0.8463], ["Sr", 0.6314, 0.5852, 0.635], ["Be", 0.3841, 0.3601, 0.8703], ["Sr", 0.0467, 0.4222, 0.6313], ["O", 0.4778, 0.8066, 0.7657], ["O", 0.6468, 0.8004, 0.6643], ["O", 0.6588, 0.3177, 0.9654], ["Be", 0.2983, 0.4537, 0.9103], ["Be", 0.8189, 0.2768, 0.8204], ["Be", 0.3565, 0.0178, 0.6728], ["Sr", 0.4591, 0.3577, 0.7018], ["Be", 0.3385, 0.0027, 0.6094], ["O", 0.1974, 0.3664, 0.9674], ["Be", 0.721, 0.4122, 0.7339], ["Sr", 0.8742, 0.0739, 0.7789], ["O", 0.5901, 0.2842, 0.749], ["Sr", 0.4487, 0.8135, 0.6314], ["O", 0.5154, 0.0212, 0.9638], ["O", 0.265, 0.2278, 0.8554], ["O", 0.742, 0.8467, 0.7543], ["O", 0.4931, 0.0095, 0.6004], ["O", 0.5891, 0.4231, 0.7952]]}, "structure_after_r2scan": {"lattice_angstrom": [[9.228, 5.328, 0.0], [-9.228, 5.328, 0.0], [0.0, 0.0, 48.455]], "sites_fractional": [["Si", 0.9996, 0.505, 0.5638], ["Si", 0.1736, 0.8343, 0.5643], ["Si", 0.0046, 0.9988, 0.5682], ["Si", 0.167, 0.332, 0.5652], ["Si", 0.3291, 0.6605, 0.5642], ["Si", 0.3384, 0.1632, 0.5654], ["Si", 0.4937, 0.4963, 0.5652], ["Si", 0.6638, 0.8301, 0.568], ["Si", 0.5016, 0.0002, 0.5654], ["Si", 0.6711, 0.341, 0.5651], ["Si", 0.834, 0.6665, 0.5657], ["Si", 0.8347, 0.1706, 0.5689], ["C", 0.1677, 0.6669, 0.5514], ["C", 0.3371, 0.0001, 0.5511], ["C", 0.1689, 0.165, 0.5538], ["C", 0.3311, 0.497, 0.551], ["C", 0.4995, 0.8316, 0.5534], ["C", 0.5007, 0.3333, 0.5528], ["C", 0.6653, 0.6653, 0.5538], ["C", 0.8346, 0.0006, 0.5556], ["C", 0.6691, 0.1693, 0.554], ["C", 0.8339, 0.503, 0.5509], ["C", 0.0024, 0.8334, 0.5535], ["C", 0.9998, 0.334, 0.5536], ["Si", 0.1669, 0.6667, 0.5131], ["Si", 0.3341, 0.0001, 0.5131], ["Si", 0.1669, 0.166, 0.5142], ["Si", 0.3328, 0.4992, 0.513], ["Si", 0.5, 0.833, 0.5141], ["Si", 0.5, 0.3332, 0.5138], ["Si", 0.6663, 0.6665, 0.5143], ["Si", 0.8336, 0.0002, 0.5151], ["Si", 0.6674, 0.1671, 0.5143], ["Si", 0.8332, 0.5006, 0.513], ["Si", 0.0002, 0.8334, 0.5141], ["Si", 0.9995, 0.3328, 0.5141], ["C", 0.1667, 0.5, 0.5007], ["C", 0.3333, 0.8333, 0.5007], ["C", 0.1667, 1.0, 0.5007], ["C", 0.3333, 0.3333, 0.5007], ["C", 0.5, 0.6667, 0.5007], ["C", 0.5, 0.1667, 0.5007], ["C", 0.6667, 0.5, 0.5007], ["C", 0.8333, 0.8333, 0.5007], ["C", 0.6667, 1.0, 0.5007], ["C", 0.8333, 0.3333, 0.5007], ["C", 0.0, 0.6667, 0.5007], ["C", 0.0, 0.1667, 0.5007], ["Si", 0.1667, 0.5, 0.4616], ["Si", 0.3333, 0.8333, 0.4616], ["Si", 0.1667, 1.0, 0.4616], ["Si", 0.3333, 0.3333, 0.4616], ["Si", 0.5, 0.6667, 0.4616], ["Si", 0.5, 0.1667, 0.4616], ["Si", 0.6667, 0.5, 0.4616], ["Si", 0.8333, 0.8333, 0.4616], ["Si", 0.6667, 1.0, 0.4616], ["Si", 0.8333, 0.3333, 0.4616], ["Si", 0.0, 0.6667, 0.4616], ["Si", 0.0, 0.1667, 0.4616], ["C", 0.1667, 0.6667, 0.4486], ["C", 0.3333, 0.0, 0.4486], ["C", 0.1667, 0.1667, 0.4486], ["C", 0.3333, 0.5, 0.4486], ["C", 0.5, 0.8333, 0.4486], ["C", 0.5, 0.3333, 0.4486], ["C", 0.6667, 0.6667, 0.4486], ["C", 0.8333, 0.0, 0.4486], ["C", 0.6667, 0.1667, 0.4486], ["C", 0.8333, 0.5, 0.4486], ["C", 0.0, 0.8333, 0.4486], ["C", 0.0, 0.3333, 0.4486], ["Si", 0.1667, 0.6667, 0.4097], ["Si", 0.3333, 0.0, 0.4097], ["Si", 0.1667, 0.1667, 0.4097], ["Si", 0.3333, 0.5, 0.4097], ["Si", 0.5, 0.8333, 0.4097], ["Si", 0.5, 0.3333, 0.4097], ["Si", 0.6667, 0.6667, 0.4097], ["Si", 0.8333, 0.0, 0.4097], ["Si", 0.6667, 0.1667, 0.4097], ["Si", 0.8333, 0.5, 0.4097], ["Si", 0.0, 0.8333, 0.4097], ["Si", 0.0, 0.3333, 0.4097], ["C", 1.0, 0.5, 0.3968], ["C", 0.1667, 0.8333, 0.3968], ["C", 0.0, 0.0, 0.3968], ["C", 0.1667, 0.3333, 0.3968], ["C", 0.3333, 0.6667, 0.3968], ["C", 0.3333, 0.1667, 0.3968], ["C", 0.5, 0.5, 0.3968], ["C", 0.6667, 0.8333, 0.3968], ["C", 0.5, 1.0, 0.3968], ["C", 0.6667, 0.3333, 0.3968], ["C", 0.8333, 0.6667, 0.3968], ["C", 0.8333, 0.1667, 0.3968], ["Si", 1.0, 0.5, 0.3577], ["Si", 0.1667, 0.8333, 0.3577], ["Si", 0.0, 0.0, 0.3577], ["Si", 0.1667, 0.3333, 0.3577], ["Si", 0.3333, 0.6667, 0.3577], ["Si", 0.3333, 0.1667, 0.3577], ["Si", 0.5, 0.5, 0.3577], ["Si", 0.6667, 0.8333, 0.3577], ["Si", 0.5, 1.0, 0.3577], ["Si", 0.6667, 0.3333, 0.3577], ["Si", 0.8333, 0.6667, 0.3577], ["Si", 0.8333, 0.1667, 0.3577], ["C", 0.1667, 0.6667, 0.3447], ["C", 0.3333, 0.0, 0.3447], ["C", 0.1667, 0.1667, 0.3447], ["C", 0.3333, 0.5, 0.3447], ["C", 0.5, 0.8333, 0.3447], ["C", 0.5, 0.3333, 0.3447], ["C", 0.6667, 0.6667, 0.3447], ["C", 0.8333, 0.0, 0.3447], ["C", 0.6667, 0.1667, 0.3447], ["C", 0.8333, 0.5, 0.3447], ["C", 0.0, 0.8333, 0.3447], ["C", 0.0, 0.3333, 0.3447], ["H", 0.1667, 0.6667, 0.3226], ["H", 0.3333, 0.0, 0.3226], ["H", 0.1667, 0.1667, 0.3226], ["H", 0.3333, 0.5, 0.3226], ["H", 0.5, 0.8333, 0.3226], ["H", 0.5, 0.3333, 0.3226], ["H", 0.6667, 0.6667, 0.3226], ["H", 0.8333, 0.0, 0.3226], ["H", 0.6667, 0.1667, 0.3226], ["H", 0.8333, 0.5, 0.3226], ["H", 0.0, 0.8333, 0.3226], ["H", 0.0, 0.3333, 0.3226], ["Si", 0.0021, 0.4983, 0.9984], ["Si", 0.1648, 0.8326, 0.0067], ["Si", 0.9999, 0.0016, 0.998], ["Si", 0.1677, 0.336, 0.0007], ["Si", 0.3348, 0.6676, 0.0012], ["Si", 0.3329, 0.1744, 0.9994], ["Si", 0.4997, 0.5011, 0.0015], ["Si", 0.6625, 0.8301, 0.0012], ["Si", 0.5034, 0.0015, 0.9976], ["Si", 0.6653, 0.3292, 0.9989], ["Si", 0.8235, 0.6611, 0.998], ["Si", 0.8287, 0.1641, 0.9986], ["C", 0.1656, 0.666, 0.0134], ["C", 0.3337, 0.0027, 0.0106], ["C", 0.1644, 0.1667, 0.0128], ["C", 0.3332, 0.5011, 0.0143], ["C", 0.4985, 0.8356, 0.0129], ["C", 0.5016, 0.3341, 0.0131], ["C", 0.6652, 0.666, 0.0142], ["C", 0.8326, 0.9991, 0.012], ["C", 0.665, 0.1649, 0.013], ["C", 0.8341, 0.4994, 0.0108], ["C", 0.9956, 0.8308, 0.0113], ["C", 0.9979, 0.3313, 0.0122], ["Si", 0.166, 0.6656, 0.0527], ["Si", 0.3344, 0.0013, 0.052], ["Si", 0.1658, 0.1671, 0.0517], ["Si", 0.3338, 0.5002, 0.0525], ["Si", 0.5003, 0.8342, 0.0518], ["Si", 0.5005, 0.3336, 0.0518], ["Si", 0.6662, 0.6659, 0.0523], ["Si", 0.8336, 0.0006, 0.0513], ["Si", 0.6666, 0.166, 0.0516], ["Si", 0.8331, 0.4993, 0.0509], ["Si", 0.9981, 0.8325, 0.052], ["Si", 0.9988, 0.3323, 0.0514], ["C", 0.1667, 0.5, 0.0648], ["C", 0.3333, 0.8333, 0.0648], ["C", 0.1667, 1.0, 0.0648], ["C", 0.3333, 0.3333, 0.0648], ["C", 0.5, 0.6667, 0.0648], ["C", 0.5, 0.1667, 0.0648], ["C", 0.6667, 0.5, 0.0648], ["C", 0.8333, 0.8333, 0.0648], ["C", 0.6667, 1.0, 0.0648], ["C", 0.8333, 0.3333, 0.0648], ["C", 0.0, 0.6667, 0.0648], ["C", 0.0, 0.1667, 0.0648], ["Si", 0.1667, 0.5, 0.1039], ["Si", 0.3333, 0.8333, 0.1039], ["Si", 0.1667, 1.0, 0.1039], ["Si", 0.3333, 0.3333, 0.1039], ["Si", 0.5, 0.6667, 0.1039], ["Si", 0.5, 0.1667, 0.1039], ["Si", 0.6667, 0.5, 0.1039], ["Si", 0.8333, 0.8333, 0.1039], ["Si", 0.6667, 1.0, 0.1039], ["Si", 0.8333, 0.3333, 0.1039], ["Si", 0.0, 0.6667, 0.1039], ["Si", 0.0, 0.1667, 0.1039], ["C", 0.1667, 0.6667, 0.1169], ["C", 0.3333, 0.0, 0.1169], ["C", 0.1667, 0.1667, 0.1169], ["C", 0.3333, 0.5, 0.1169], ["C", 0.5, 0.8333, 0.1169], ["C", 0.5, 0.3333, 0.1169], ["C", 0.6667, 0.6667, 0.1169], ["C", 0.8333, 0.0, 0.1169], ["C", 0.6667, 0.1667, 0.1169], ["C", 0.8333, 0.5, 0.1169], ["C", 0.0, 0.8333, 0.1169], ["C", 0.0, 0.3333, 0.1169], ["Si", 0.1667, 0.6667, 0.1559], ["Si", 0.3333, 0.0, 0.1559], ["Si", 0.1667, 0.1667, 0.1559], ["Si", 0.3333, 0.5, 0.1559], ["Si", 0.5, 0.8333, 0.1559], ["Si", 0.5, 0.3333, 0.1559], ["Si", 0.6667, 0.6667, 0.1559], ["Si", 0.8333, 0.0, 0.1559], ["Si", 0.6667, 0.1667, 0.1559], ["Si", 0.8333, 0.5, 0.1559], ["Si", 0.0, 0.8333, 0.1559], ["Si", 0.0, 0.3333, 0.1559], ["C", 1.0, 0.5, 0.1688], ["C", 0.1667, 0.8333, 0.1688], ["C", 0.0, 0.0, 0.1688], ["C", 0.1667, 0.3333, 0.1688], ["C", 0.3333, 0.6667, 0.1688], ["C", 0.3333, 0.1667, 0.1688], ["C", 0.5, 0.5, 0.1688], ["C", 0.6667, 0.8333, 0.1688], ["C", 0.5, 1.0, 0.1688], ["C", 0.6667, 0.3333, 0.1688], ["C", 0.8333, 0.6667, 0.1688], ["C", 0.8333, 0.1667, 0.1688], ["Si", 1.0, 0.5, 0.2078], ["Si", 0.1667, 0.8333, 0.2078], ["Si", 0.0, 0.0, 0.2078], ["Si", 0.1667, 0.3333, 0.2078], ["Si", 0.3333, 0.6667, 0.2078], ["Si", 0.3333, 0.1667, 0.2078], ["Si", 0.5, 0.5, 0.2078], ["Si", 0.6667, 0.8333, 0.2078], ["Si", 0.5, 1.0, 0.2078], ["Si", 0.6667, 0.3333, 0.2078], ["Si", 0.8333, 0.6667, 0.2078], ["Si", 0.8333, 0.1667, 0.2078], ["C", 0.1667, 0.6667, 0.2209], ["C", 0.3333, 0.0, 0.2209], ["C", 0.1667, 0.1667, 0.2209], ["C", 0.3333, 0.5, 0.2209], ["C", 0.5, 0.8333, 0.2209], ["C", 0.5, 0.3333, 0.2209], ["C", 0.6667, 0.6667, 0.2209], ["C", 0.8333, 0.0, 0.2209], ["C", 0.6667, 0.1667, 0.2209], ["C", 0.8333, 0.5, 0.2209], ["C", 0.0, 0.8333, 0.2209], ["C", 0.0, 0.3333, 0.2209], ["H", 0.1667, 0.6667, 0.2429], ["H", 0.3333, 0.0, 0.2429], ["H", 0.1667, 0.1667, 0.2429], ["H", 0.3333, 0.5, 0.2429], ["H", 0.5, 0.8333, 0.2429], ["H", 0.5, 0.3333, 0.2429], ["H", 0.6667, 0.6667, 0.2429], ["H", 0.8333, 0.0, 0.2429], ["H", 0.6667, 0.1667, 0.2429], ["H", 0.8333, 0.5, 0.2429], ["H", 0.0, 0.8333, 0.2429], ["H", 0.0, 0.3333, 0.2429], ["O", 0.0424, 0.24, 0.7542], ["O", 0.8356, 0.6562, 0.5999], ["Be", 0.7328, 0.4159, 0.8045], ["O", 0.063, 0.0293, 0.725], ["O", 0.9878, 0.5231, 0.597], ["Sr", 0.008, 0.4778, 0.7639], ["Be", 0.2063, 0.3487, 0.7558], ["Sr", 0.813, 0.9657, 0.934], ["O", 0.5049, 0.3362, 0.6562], ["O", 0.3376, 0.9769, 0.6429], ["Be", 0.6588, 0.6777, 0.9543], ["O", 0.4005, 0.5445, 0.6941], ["O", 0.2921, 0.2686, 0.7541], ["O", 0.4011, 0.7118, 0.8717], ["Be", 0.2774, 0.5061, 0.6721], ["Sr", 0.6099, 0.4366, 0.9272], ["Be", 0.7062, 0.9991, 0.8417], ["Be", 0.5995, 0.8413, 0.7475], ["O", 0.8117, 0.1579, 0.9648], ["O", 0.352, 0.1423, 0.5989], ["O", 0.3132, 0.6309, 0.5976], ["O", 0.4948, 0.5011, 0.9673], ["O", 0.8636, 0.565, 0.7938], ["O", 0.3439, 0.3457, 0.9242], ["O", 0.3926, 0.0836, 0.7865], ["Sr", 0.9339, 0.5805, 0.6916], ["Be", 0.1077, 0.1205, 0.7526], ["O", 0.3196, 0.6577, 0.9679], ["Sr", 0.5428, 0.5414, 0.7625], ["O", 0.0034, 0.8289, 0.6828], ["Sr", 0.06, 0.2243, 0.8615], ["O", 0.7061, 0.5093, 0.7249], ["Sr", 0.0169, 0.2413, 0.7024], ["O", 0.2137, 0.5135, 0.9217], ["Be", 0.1924, 0.5146, 0.955], ["O", 0.0155, 0.9952, 0.6022], ["Sr", 0.9363, 0.7724, 0.7602], ["O", 0.3731, 0.5387, 0.8098], ["Sr", 0.1727, 0.0967, 0.9275], ["Sr", 0.0363, 0.8055, 0.6315], ["O", 0.3061, 0.4952, 0.6422], ["Be", 0.2779, 0.5549, 0.8695], ["O", 0.6427, 0.6902, 0.9227], ["Sr", 0.2792, 0.2011, 0.8068], ["Be", 0.6406, 0.165, 0.9504], ["Be", 0.5119, 0.2354, 0.7783], ["O", 0.4253, 0.9331, 0.6927], ["Sr", 0.2939, 0.6792, 0.7197], ["O", 0.8634, 0.5149, 0.6436], ["O", 0.2043, 0.8476, 0.5976], ["Sr", 0.5978, 0.2086, 0.8705], ["Sr", 0.42, 0.8986, 0.8025], ["O", 0.3331, 0.2039, 0.9664], ["O", 0.693, 0.3749, 0.5985], ["Sr", 0.9369, 0.3258, 0.9285], ["Sr", 0.5521, 0.5832, 0.848], ["O", 0.5348, 0.3883, 0.8765], ["Sr", 0.8385, 0.9958, 0.6302], ["O", 0.038, 0.0905, 0.6695], ["O", 0.7798, 0.3655, 0.8338], ["Be", 0.5279, 0.8373, 0.8584], ["O", 0.1008, 0.7077, 0.7388], ["O", 0.2613, 0.5083, 0.7575], ["O", 0.3096, 0.4328, 0.8779], ["Sr", 0.8218, 0.8775, 0.7016], ["Be", 0.5316, 0.6958, 0.6891], ["Sr", 0.0049, 0.5985, 0.8328], ["Be", 0.335, 0.6202, 0.7814], ["Be", 0.6883, 0.1932, 0.7595], ["O", 0.8383, 0.1826, 0.6033], ["O", 0.1309, 0.4869, 0.6837], ["O", 0.7903, 0.6553, 0.9651], ["O", 0.5524, 0.9854, 0.8471], ["O", 0.0034, 0.9989, 0.9646], ["O", 0.0363, 0.5014, 0.9653], ["Sr", 0.6061, 0.2118, 0.6337], ["Be", 0.1035, 0.0045, 0.6889], ["O", 0.0, 0.1561, 0.9068], ["O", 0.6521, 0.8214, 0.6018], ["O", 0.6704, 0.1973, 0.9178], ["O", 0.669, 0.0474, 0.7473], ["O", 0.6738, 0.8462, 0.8489], ["Sr", 0.2593, 0.2174, 0.6349], ["Be", 0.2459, 0.5514, 0.8214], ["O", 0.5613, 0.8071, 0.7141], ["O", 0.7658, 0.2549, 0.7874], ["O", 0.7314, 0.0756, 0.6937], ["O", 0.8343, 0.1355, 0.83], ["Be", 0.3213, 0.4931, 0.609], ["O", 0.2778, 0.0747, 0.6898], ["Be", 0.342, 0.3575, 0.9565], ["O", 0.1777, 0.3422, 0.5993], ["Be", 0.8449, 0.5117, 0.6104], ["O", 0.8102, 0.3117, 0.7281], ["O", 0.0662, 0.0245, 0.7807], ["O", 0.6459, 0.8074, 0.9679], ["Be", 0.5715, 0.943, 0.6979], ["O", 0.4613, 0.485, 0.5986], ["O", 0.2109, 0.6429, 0.8014], ["Be", 0.7324, 0.1447, 0.7208], ["Sr", 0.2859, 1.0, 0.7362], ["Sr", 0.4526, 0.7534, 0.928], ["O", 0.1514, 0.4964, 0.8481], ["Sr", 0.6298, 0.5691, 0.6342], ["Be", 0.3692, 0.3181, 0.8746], ["Sr", 0.0361, 0.4067, 0.6304], ["O", 0.4644, 0.7661, 0.7685], ["O", 0.6304, 0.7677, 0.6647], ["O", 0.662, 0.3107, 0.9654], ["Be", 0.2815, 0.4275, 0.9099], ["Be", 0.794, 0.247, 0.8182], ["Be", 0.3445, 0.9942, 0.6742], ["Sr", 0.4491, 0.3396, 0.7003], ["Be", 0.3396, 0.9905, 0.6096], ["O", 0.1927, 0.3612, 0.9668], ["Be", 0.7022, 0.3721, 0.7332], ["Sr", 0.8506, 0.046, 0.7808], ["O", 0.5753, 0.2445, 0.7491], ["Sr", 0.4491, 0.7998, 0.6304], ["O", 0.515, 0.0121, 0.9638], ["O", 0.2607, 0.1779, 0.86], ["O", 0.7282, 0.8122, 0.7554], ["O", 0.4919, 0.9996, 0.5996], ["O", 0.5686, 0.3711, 0.7974]]}, "definitions": "The barrier for holes is the channel's valence edge less the insulator's, and that for electrons is the insulator's conduction edge less the channel's. By our own rule, the glass's valence edge passes over one filled level for every 20 anions, which in oxides usually puts it 0.2 to 0.7 eV under the highest, and with nitrogen can put it further. Its conduction edge passes over up to as many empty levels that are spread over fewer than ten atoms.", "run_times": ["r²SCAN and HSE06 on the channel's crystal (8 atoms): 8 s on 16 vCPUs (Intel Xeon).", "melt, quench and vibrations of the glass with PET-MAD, 6 runs (120 atoms): 1,583 to 2,752 s each on 4 vCPUs (AMD EPYC, Intel Xeon).", "r²SCAN relaxation of the glass in the DFT code, 6 runs (120 atoms): 134 to 917 s each on 16 vCPUs (Intel Xeon).", "levels of the glass in the DFT code, once with HSE06 and twice with dielectric-dependent PBE0, 6 runs (120 atoms): 312 to 503 s each on 16 vCPUs (Intel Xeon).", "melt and quench of the insulator on the channel with PET-MAD, 10 runs (292 atoms): 798 to 3,548 s each on 16 vCPUs (AMD EPYC, Intel Xeon).", "r²SCAN relaxation of the stack in the DFT code, 10 runs (388 atoms): 260 to 775 s each on 16 vCPUs (Intel Xeon)."]}